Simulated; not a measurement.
{"formula": "K2SrBr4", "space_group": "Pbam", "property": "relaxed structure and formation energy", "method": {"name": "r²SCAN+rVV10", "program": "dft"}, "notes": ["A learned potential took the relaxation's first steps, and DFT finished it. No distortion of lower symmetry was looked for, except any that an order of spins or orbitals brings, so the crystal may be unstable against one.", "The hull is built from a list of measured and predicted phases of these elements, in the same method. Most of those were relaxed by a learned potential and then loosely by DFT, which in a few left the potential's cell as it was.", "A label such as Br1 counts that element's sites, in the structure's order.", "The formation energy is relative to bcc K, fcc Sr (ferromagnetic in r²SCAN+rVV10, unlike the real metal; the moments lower that metal by about 8 meV per Sr atom) and solid Br₂.", "Our list of phases has no other structure of this formula, so none was compared.", "The gap of a halide in r²SCAN+rVV10 is typically 25 to 35% too narrow, by our tests."], "values": {"formation_energy_eV_per_atom": -2.17, "energy_above_hull_meV_per_atom": 12, "cohesive_energy_eV_per_atom": 3.56, "band_gap_eV": 4.93, "gap_is_direct": true, "least_direct_gap_eV": 4.93, "density_g_per_cm3": 3.24, "volume_Å3_per_atom": 35.52, "magnetic_order": "none", "dimensions_of_bonding": 3, "is_polar": false, "nearest_neighbours_Å": {"Sr–Br": 2.99, "K–Br": 3.25}, "neighbours": {"K": "7 Br at 3.25 to 3.76 Å", "Sr": "6 Br (2 at 2.99 and 4 at 3.08 Å) [SrBr₆ octahedron, angles 82 to 98°]", "Br1": "2 Sr at 3.08 Å and 3 K (1 at 3.34, 1 at 3.39 and 1 at 3.76 Å)", "Br2": "1 Sr at 2.99 Å and 4 K at 3.25 Å"}, "lowest_mixture_of_other_formulas": [{"formula": "KSr2Br5", "space_group": "P2_1/c", "share_of_atoms": 0.571, "formation_energy_eV_per_atom": -2.334, "structure_is_from": "the Materials Project"}, {"formula": "KBr", "space_group": "Fm-3m", "share_of_atoms": 0.429, "formation_energy_eV_per_atom": -1.979, "structure_is_from": "the Materials Project"}], "energy_above_that_mixture_meV_per_atom": 12}, "structure": {"cell": {"a": 8.11, "b": 13.243, "c": 4.63}, "sites": [["K", "4g", 0.0842, 0.3165, 0], ["Sr", "2b", 0, 0, 0.5], ["Br", "4g", 0.2369, 0.0481, 0], ["Br", "4h", 0.1376, 0.7901, 0.5]], "relaxed_in": "r²SCAN+rVV10", "before_relaxation": {"source": "a guess, made by putting other elements into another crystal's structure, and relaxing or resizing it with learned potentials", "space_group": "Pbam", "cell": {"a": 8.193, "b": 13.544, "c": 4.66}, "sites": [["K", "4g", 0.0804, 0.3167, 0], ["Sr", "2b", 0, 0, 0.5], ["Br", "4g", 0.2343, 0.0474, 0], ["Br", "4h", 0.1383, 0.7937, 0.5]]}}, "notes_on_the_results": {"notes": ["Through its 6 Br, Sr shares edges with 2 Sr. That count leaves out K.", "The relaxed crystal is itself among the listed phases, one built by analogy with a form of K₂HgCl₄.", "No moments survive from a start with parallel spins.", "The band gap is direct, at Γ."], "on_the_method": {"known_error": "On compounds with a large volume per atom in our tests, it missed measured formation enthalpies by 0.06 eV per atom and volumes by 1.7% on average. Its competing phases and elements may have used any of our builds. Put on one zero, their energies agreed within 0.13 meV per atom in nine of ten, but about one magnetic run in fifty ended in another state."}}, "run_times": {"relaxation_and_ground_state": ["The learned potential PET-MAD, first guess at the structure, which DFT may not use (14 atoms): 12 s on 4 vCPUs (Intel Xeon).", "r²SCAN+rVV10 single point (14 atoms, 24 k-points, spin-polarised): 26 s on 4 vCPUs (Intel Xeon).", "r²SCAN+rVV10 relaxation, 2 runs (14 atoms): 10 s (96 k-points, 2 steps) and 20 s (24 k-points, 6 steps) on 16 vCPUs (Intel Xeon).", "r²SCAN+rVV10 single point with band energies (14 atoms, 24 k-points, bands at 44 k-points): 16 s on 16 vCPUs (Intel Xeon).", "r²SCAN+rVV10 single point with band energies (14 atoms, 24 k-points, bands at 4 k-points): 17 s on 4 vCPUs (Intel Xeon).", "Together these used 16 vCPU-minutes."]}}